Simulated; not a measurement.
{"material": "amorphous C₆₅H₂₂Si₁₃ at 2.106 g/cm³", "family": "covalent amorphous films", "design": {"base": "C", "second": "Si", "second_percent": 13, "third": "H", "third_percent": 22, "fourth": null, "fourth_percent": 0, "packing": 78}, "nominal_atomic_percent": {"C": 65.0, "H": 22.0, "Si": 13.0}, "method": "Learned potentials (NEPs) cooled 6 melts of about 118 atoms (starting temperature 3900 to 4000 K) at 8.8 to 35 K/ps, at the design's density. Of several coolings of each, the amorphous one of lowest energy was annealed by the learned potential PET-MAD. The amorphous ones were 5 from NEP89. r²SCAN+rVV10 then relaxed each glass's atoms at 0 K. Springs hindered gas molecules from forming while it was hot, and where there is Si they also hinder any O from bonding to C or H. The density is an input. So fast a quench leaves far more dangling bonds than a real film has, and the composition may really crystallise or unmix. VASP then calculated the cells in r²SCAN+rVV10 at one k-point, without spin. A cell counts as relaxed if no force is over 0.15 eV/Å. A learned potential proposes how the ions follow a strain or a field, and directions in which it slides are pinned. That can leave one cell's modulus a fifth too high. The moduli are Voigt's averages, an upper bound. Neighbours are counted within 0.4 Å of the sum of their covalent radii but not across four-membered rings, and their means are over the atoms other than hydrogen. The mean bond length averages each kind of bond's median, and leaves out bonds to hydrogen. The formation energy is from the elements' crystals and molecules, whose runs had their own cutoff and k-meshes, with no correction. The electrons' responses are plain r²SCAN's. The spectrum is of independent electrons on a finer mesh, with the empty bands raised by HSE06's shift. The index is at 633 nm, from ε∞ in a finite field, with that spectrum's dispersion. A defect's absorption can pull a cell's index below √ε∞.", "check_against_measurements": {"summary": "Against measurements on deposited films, at their measured densities, this method's mean error, and its root-mean-square error in a change, were: Young's modulus 15% high and 31% (9 cases, and 4 with no value); index 31% high and 76% (10 cases, and 7 with no value); dielectric constant κ 4% low and 23% (13 cases, and 1 with no value). Over amorphous materials of all sorts, they were 1% high and 2% for 50 bond lengths, and 1% high and 13% for 53 coordination numbers. The index did no better than predicting no change. No formation energy or thermal conductivity was compared.", "properties": {"Young's modulus": {"bar": "missed, with an error in a change of 31%, against a bar of 22% and 143% for predicting no change", "least_change_taken_as_resolved": "37%"}, "dielectric constant κ": {"bar": "missed, with an error in a change of 23%, against a bar of 15% and 40% for predicting no change", "least_change_taken_as_resolved": "27%"}, "mean bond length": {"bar": "missed, with an error in a change of 2.7% among films, against a bar of 2% and 22% for predicting no change", "least_change_taken_as_resolved": "4%"}, "mean coordination number": {"bar": "missed, with an error in a change of 13% (15% among films), against a bar of 10% and 69% for predicting no change", "least_change_taken_as_resolved": "17%"}}, "failed": {"refractive index": "an error in a change of 76%, against a bar of 3.5% and 18% for predicting no change"}}, "caution": "Some of these results are doubtful; see the notes after them.", "density_g_per_cm3": {"mean": 2.106, "standard_error": 0.0, "cells": 5}, "youngs_modulus_gpa": {"mean": 161.765, "standard_error": 2.862, "cells": 5}, "mean_coordination": {"mean": 3.348, "standard_error": 0.011, "cells": 5}, "mean_bond_length_angstrom": {"mean": 1.623, "standard_error": 0.005, "cells": 5}, "formation_energy_ev_per_atom": {"mean": 0.317, "standard_error": 0.004, "cells": 5}, "pressure_gpa": {"mean": 1.097, "standard_error": 0.743, "cells": 5}, "reuss_lower_bound_on_youngs_modulus_gpa": 135.653, "neighbours": {"C": {"C": {"number": 2.547, "median_distance_angstrom": 1.441}, "H": {"number": 0.302, "median_distance_angstrom": 1.092}, "Si": {"number": 0.401, "median_distance_angstrom": 1.903}}, "H": {"C": {"number": 0.892, "median_distance_angstrom": 1.092}, "Si": {"number": 0.108, "median_distance_angstrom": 1.485}}, "Si": {"C": {"number": 2.026, "median_distance_angstrom": 1.903}, "H": {"number": 0.184, "median_distance_angstrom": 1.485}, "Si": {"number": 1.632, "median_distance_angstrom": 2.356}}}, "notes_on_the_results": {"remarks": ["1 of the 6 melts ended with crystallites or stacked layers, and is left out.", "Cell 1 gave no response to a field. The electrons didn't reach self-consistency.", "Cell 2 gave no response to a field. Its gap in r²SCAN is under 0.25 eV, which is too narrow for a finite field.", "Cell 3 gave no response to a field. Its gap in r²SCAN is under 0.25 eV, which is too narrow for a finite field.", "Cell 4 gave no response to a field. The electrons didn't reach self-consistency.", "HSE06's highest filled and lowest empty levels at Γ, which may be a defect's, lie 0.44, 0.43, 0.58, 0.32 eV apart in the cells. It puts the six levels on each side of the gap 0.45 eV further apart, on average, than r²SCAN does."]}, "run_times": ["melt and quenches on learned NEPs in LAMMPS, and an anneal on PET-MAD-S 1.6, 6 runs (117 to 120 atoms): 5,573 to 6,009 s each on 4 vCPUs (AMD EPYC).", "r²SCAN+rVV10 relaxation in VASP, 5 runs (117 to 120 atoms): 386 to 684 s each on 16 vCPUs (AMD EPYC, Intel Xeon).", "a step, with no result, 4 runs: 47 to 3,603 s each on 16 vCPUs (AMD EPYC, Intel Xeon).", "r²SCAN+rVV10 elastic constants in VASP, 5 runs (117 to 120 atoms): 621 to 948 s each on 16 vCPUs (AMD EPYC, Intel Xeon).", "HSE06 levels in VASP, 4 runs (117 to 120 atoms): 79 to 207 s each on 16 vCPUs (AMD EPYC).", "r²SCAN optical spectrum in VASP, 4 runs (117 to 120 atoms): 260 to 521 s each on 16 vCPUs (AMD EPYC)."]}